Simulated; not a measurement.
{"formula": "SmCo2Ge2", "space_group": "I4/mmm", "property": "phonon-limited electrical resistivity", "method": {"name": "An attempt at harmonic phonons and their coupling to the electrons by linear response in r²SCAN, without spin–orbit coupling, and then at the Boltzmann equation, whose result our own script scales to the converged plasma energy", "program": "our DFT code", "known_error": "In our tests it gave 0.35 to 1.6 times the measured resistivities of 37 compounds, and typically 0.85 times, but no crystal in those tests has 4f moments."}, "notes": ["Spin fluctuations are left out, and if they are strong here they would add to the resistivity. The 4f moments of Sm, which would scatter the carriers too, are left out.", "The remaining notes are on the crystal's structure and ground state.", "Sm is calculated as trivalent, with its 4f electrons held in the core, so their moment and levels are left out. Its PAW file is pslibrary's, regenerated with an added f projector that was set by agreement with VASP.", "r²SCAN can give a metal moments that are too large, or that the real one lacks, and can choose the wrong order."], "caution": "Some of these results are doubtful; see the notes after them.", "values": {"resistivity_300K_microohm_cm": null}, "structure": {"cell": {"a": 4.052, "c": 9.904}, "sites": [["Sm", "2a", 0, 0, 0], ["Co", "4d", 0, 0.5, 0.25], ["Ge", "4e", 0, 0, 0.3674]], "relaxed_in": "r²SCAN", "starting_structure": "a calculated one from the Materials Project"}, "ground_state": {"method": "r²SCAN", "program": "our DFT code", "energy_above_hull_meV_per_atom": 0, "magnetic_order_without_4f_moments": "antiferromagnetic"}, "notes_on_the_results": {"notes": ["No value is given. The ground state has moments, which a run in PBEsol didn't keep, and this calculation is of the crystal without them.", "The run's numbers follow all the same. They may be far off.", "Our DFT code relaxed the crystal again in r²SCAN, where its volume is 1.9% smaller and its cell's proportions change by 5%. Linear response gave its harmonic phonons and their coupling to the electrons, on a mesh that stands for a supercell 11 Å wide. The electrons' smearing of 0.4 eV, with which the phonons were calculated, can hide a weak charge-density wave. For the sums over the Fermi surface, the phonons and their coupling were interpolated onto a much denser mesh.", "By the Boltzmann equation, phonons give a perfect crystal 16.0 μΩ cm at 300 K, as the inverse of its mean conductivity. It is 23.7 in the plane of a and b, and 9.71 along c.", "Carriers, in r²SCAN: a plasma energy of 3.94 eV, 0.48 states per eV per atom at the Fermi level, and a root mean square speed of 0.44 × 10⁶ m/s. The plasma energy is a root mean square over directions. It is 3.15 in the plane of a and b, and 5.17 along c. The density of states is averaged over much less than 0.1 eV, and a mean over that range differs from it.", "Scattering: λ = 0.19, and λ_tr = 0.22 with each collision counted by how much it turns the current. Half of λ_tr comes from phonons under 16.5 meV. The lifetime, by Drude's formula, is 19.7 fs.", "In μΩ cm, the resistivity is 1207 λ_tr over the square of the plasma energy in eV, times 0.95 for how fully 300 K excites the phonons, and times 0.99 for the rest: the current favours the states that scatter least, and the bands change within kT of the Fermi level. With only the temperature and the phonons' excitation changed, as in Ziman's formula, it rises by 0.365% per K at 300 K, and falls to 2.45 μΩ cm at 77 K, where that formula errs high. Half of the resistivity at 77 K comes from phonons under 13.8 meV.", "The mean free path, weighted by the current, is 10.1 nm. A square wire 8 nm wide along c, the best of three directions at right angles, would have 17.7 μΩ cm, if its walls scatter every electron diffusely. Wires in other directions may differ: in our two tests on cubic metals, they gave up to 7% more in NiAl, and about twice as much in ReO₃.", "By Drude's formula, the resistivity is scaled from the plasma energy on the Fermi surface's mesh to the converged one. The mean free path isn't scaled, and its change with the mesh isn't given. With an eighth of the points on the mesh for the Fermi surface, the resistivity comes out within 1%, and the wire's differs by 1%. The full mesh's density of states is within 3% of the converged one. The phonons' own mesh wasn't refined. At q = (0.5, 0, 0.5) in the reciprocal axes of the cell that is given, where a distortion would double the primitive cell, the phonons are merely interpolated, so an instability there could be missed.", "The remaining notes are on the crystal's structure and ground state.", "In its magnetic order, a distortion strains the crystal by up to 1.1%, which is averaged out in the structure that is given."]}, "run_times": {"this_property": ["Our DFT code, r²SCAN single point, 2 runs (5 atoms): 7 s (128 k-points) and 16 s (1,125 k-points) on 4 vCPUs (Intel Xeon).", "Our DFT code, r²SCAN relaxation (5 atoms, 512 k-points, 6 steps): 20 s on 4 vCPUs (Intel Xeon).", "Our DFT code, r²SCAN DFPT electron–phonon coupling with its ground state, Boltzmann resistivity and Eliashberg equations (5 atoms, 432 k-points, 16-point q-mesh, 8,192-point fine k- and q-mesh): 50 min on 16 vCPUs (Intel Xeon).", "Together these used 13 vCPU-hours."]}}